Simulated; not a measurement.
{"formula": "MoFeSb", "space_group": "F-43m", "property": "orbital make-up of the electronic states", "method": {"name": "r²SCAN, with Löwdin's projections of the states", "program": "our DFT code", "known_error": "In our tests on 61 crystals, our DFT code and VASP agreed within 0.05 eV on a centre and 1 point on a share nine times in ten, but another choice of orbitals often changes a share by 10 to 60% of itself, and typically moves a centre by 0.1 eV, or by 0.3 for an early metal's d and 0.7 for a metal's p."}, "notes": ["Our DFT code projects the states on free atoms' orbitals, made orthogonal by Löwdin's method, and our own script averages over energy, so counts and shares are approximate.", "A shell's centre is the mean energy of the middle 80% of its filled states, over all its element's atoms, and its marks are the means around their 10% and 90% points. Its count includes its share of the bonds, so a formally empty shell has one too.", "Energies are from the Fermi level, and states are counted down to −12 eV, or −17 for Mo 4d, Sb 5s and Sb 5p. A shell may have gaps between its marks, so its centre is a mean and needn't be a level. Weight in a distant band can pull a mark far out, and the centre too.", "Densities of states are of both spins, and are converged to about 5%, except beside narrow peaks and in dips. Those at the Fermi level are averaged over about 0.1 eV, so beside a steep edge they take in its tail.", "The rest of the states lies in shells that aren't named, such as most elements' outer s, or in no orbital, as between the atoms. Most metals' empty p shells aren't projected on, so their neighbours' counts and shares take in part of that weight.", "These states are calculated without spin–orbit coupling, which would split Sb 5p.", "The remaining notes are on the crystal's structure and ground state.", "r²SCAN puts the magnetic metals Cr, Fe and Co too low in energy beside many of their compounds, so one that has been made can seem unstable, most of all where that element is among its competing phases.", "r²SCAN can give a metal moments that are too large, or that the real one lacks, and can choose the wrong order."], "structure": {"cell": {"a": 5.856}, "sites": [["Mo", "4a", 0, 0, 0], ["Fe", "4c", 0.25, 0.25, 0.25], ["Sb", "4b", 0.5, 0.5, 0.5]], "relaxed_in": "r²SCAN", "starting_structure": "a calculated one from the Open Quantum Materials Database"}, "values": {"filled_shells": {"Mo 4d": {"electrons_per_atom": 5.3, "centre_eV": -3.1, "lower_mark_eV": -6.0, "upper_mark_eV": -0.9}, "Fe 3d": {"electrons_per_atom": 7.1, "centre_eV": -2.5, "lower_mark_eV": -4.5, "upper_mark_eV": -1.4}, "Sb 5s": {"electrons_per_atom": 1.5, "centre_eV": -11.25, "lower_mark_eV": -12.0, "upper_mark_eV": -8.0}, "Sb 5p": {"electrons_per_atom": 3.5, "centre_eV": -4.87, "lower_mark_eV": -6.5, "upper_mark_eV": -2.4}}, "states_at_the_fermi_level_per_eV_per_atom": 0.77, "mean_states_per_eV_per_atom_in_ranges_from_the_fermi_level": {"−1.5 to 0 eV": 0.35, "−0.3 to 0 eV": 0.61, "0 to 0.3 eV": 1.16, "0 to 1.5 eV": 1.24}, "shares_at_the_fermi_level_percent": {"Mo 4d": 50, "Fe 3d": 42, "Sb 5p": 5, "Sb 5s": 1, "the rest": 2}, "states_at_the_fermi_level_per_eV_per_atom_of_its_element": {"Mo 4d": 1.16, "Fe 3d": 0.97, "Sb 5s": 0.013, "Sb 5p": 0.12}}, "ground_state": {"method": "r²SCAN", "program": "our DFT code", "energy_above_hull_meV_per_atom": 229, "magnetic_order": "ferromagnetic"}, "notes_on_the_results": {"notes": ["Within 1.5 eV of the Fermi level the density of states, per eV and atom and averaged over about 0.1 eV, is highest (1.68) at +0.35 eV. It stays above half of that from +0.03 to +1.18 eV. Within 1.5 eV of the Fermi level it is lowest (0.048) at −0.90 eV."]}, "run_times": {"this_property": ["Our DFT code, r²SCAN single point with density of states (3 atoms, 11×11×11 k-mesh, 19×19×19 k-mesh for the density of states, spin-polarised): 48 s on 4 vCPUs (AMD EPYC)."]}}